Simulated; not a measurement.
{"formula": "BaSbF6", "space_group": "C2/m", "property": "phonon spectrum", "method": {"name": "harmonic phonons by finite displacements in r²SCAN", "program": "Our DFT code for the forces and phonopy 4.13 for the interpolation, with our own scripts for the force constants and sums", "known_error": "In our tests of r²SCAN, 11 of 136 crystals with a measured structure had an imaginary mode, and in 7 crystals whose lowest mode was at 20i to 73i cm⁻¹, VASP's lay within 9 cm⁻¹ of it."}, "notes": ["The force constants are from frozen waves at 6 distinct wavevectors, on a superlattice that is at least 13 Å across. 4 further waves were calculated apart, and the interpolation doesn't use them.", "The LO–TO splitting is from Born charges and ε∞ found by perturbation theory in our DFT code with PBEsol, on the crystal as relaxed in PBEsol, so the longitudinal modes and the highest frequency are less sure than the rest.", "A negative frequency is an imaginary one.", "Wavevectors q are in the reciprocal axes of the conventional cell.", "The values leave out spin–orbit coupling.", "The remaining notes are on the crystal's structure and ground state.", "r²SCAN can choose the wrong magnetic order, or give one to a crystal that really has none."], "caution": "Some of these results are doubtful; see the notes after them.", "structure": {"cell": {"a": 11.282, "b": 6.553, "c": 6.517, "beta": 125.19}, "sites": [["Ba", "2a", 0, 0, 0], ["Sb", "2d", 0, 0.5, 0.5], ["F", "4i", 0.2805, 0, 0.2466], ["F", "8j", 0.0171, 0.2802, 0.2975]], "relaxed_in": "r²SCAN", "starting_structure": "a calculated one from the Alexandria database"}, "values": {"has_imaginary_modes": null, "highest_frequency_cm-1": 535, "optical_frequencies_at_gamma_cm-1": [11, 23, 37, 84, 84, 85, 108, 108, 109, 156, 157, 158, 187, 188, 189, 371, 371, 371, 426, 426, 535], "frequencies_at_zone_boundary_cm-1": {"q = (1, 0, 0)": [12, 21, 21, 35, 53, 58, 71, 73, 73, 112, 113, 116, 159, 160, 168, 172, 175, 192, 380, 380, 397, 425, 483, 530], "q = (1/2, 1/2, 1/2)": [21, 21, 30, 35, 52, 56, 72, 72, 73, 112, 114, 115, 159, 161, 167, 172, 174, 193, 379, 380, 396, 426, 484, 530], "q = (1, 0, 1/2)": [26, 33, 37, 55, 56, 73, 100, 104, 105, 114, 119, 120, 137, 140, 157, 179, 180, 192, 379, 381, 418, 419, 438, 494], "q = (0, 0, 1/2)": [27, 32, 38, 54, 57, 73, 102, 102, 105, 115, 119, 121, 136, 139, 157, 179, 179, 192, 379, 381, 418, 419, 438, 494], "q = (1/2, 1/2, 0)": [28, 33, 36, 55, 56, 74, 101, 103, 104, 115, 119, 120, 136, 140, 158, 179, 181, 191, 379, 380, 418, 419, 438, 495]}, "dispersion_cm-1": {"(ζ, 0, 0)": {"ζ = 0": [0, 0, 0, 11, 23, 37, 84, 85, 87, 107, 108, 109, 156, 157, 163, 187, 188, 189, 371, 371, 398, 426, 426, 535], "ζ = 1/4*": [-20, -8, 21, 27, 30, 53, 83, 84, 98, 108, 109, 110, 151, 156, 160, 186, 187, 188, 368, 369, 406, 421, 423, 527], "ζ = 1/2": [10, 16, 17, 35, 36, 64, 80, 81, 110, 110, 112, 117, 148, 157, 158, 181, 183, 189, 375, 375, 412, 426, 469, 511], "ζ = 3/4*": [-6, 6, 26, 47, 48, 68, 74, 75, 78, 111, 113, 115, 153, 157, 167, 176, 178, 191, 373, 376, 398, 421, 478, 518], "ζ = 1": [12, 21, 21, 35, 53, 58, 71, 73, 73, 112, 113, 116, 159, 160, 168, 172, 175, 192, 380, 380, 397, 425, 483, 530]}, "(0, ζ, 0)": {"ζ = 0": [0, 0, 0, 11, 23, 37, 84, 84, 88, 108, 108, 109, 156, 158, 162, 187, 188, 189, 371, 371, 398, 426, 426, 535], "ζ = 1/4*": [-29, 26, 27, 29, 45, 51, 82, 89, 102, 107, 110, 112, 146, 157, 161, 185, 187, 188, 369, 382, 414, 426, 428, 526], "ζ = 1/2": [24, 31, 35, 40, 55, 67, 78, 101, 110, 111, 114, 122, 136, 151, 160, 182, 183, 185, 379, 382, 415, 419, 458, 496], "ζ = 3/4*": [1, 24, 42, 51, 54, 55, 73, 79, 84, 112, 113, 119, 149, 159, 165, 176, 180, 188, 381, 389, 391, 433, 491, 509], "ζ = 1": [12, 21, 21, 35, 53, 58, 71, 73, 73, 112, 113, 116, 159, 160, 168, 172, 175, 192, 380, 380, 397, 425, 483, 530]}, "(0, 0, ζ)": {"ζ = 0": [0, 0, 0, 11, 23, 37, 84, 85, 87, 107, 108, 109, 157, 157, 162, 187, 188, 189, 371, 371, 397, 426, 426, 535], "ζ = 1/8*": [-4, 14, 24, 24, 26, 45, 85, 85, 92, 108, 109, 110, 155, 155, 161, 186, 187, 190, 372, 372, 402, 425, 425, 531], "ζ = 1/4*": [17, 21, 29, 43, 46, 59, 88, 88, 104, 107, 112, 113, 149, 150, 159, 183, 184, 191, 375, 375, 414, 423, 423, 518], "ζ = 3/8*": [25, 28, 35, 52, 55, 69, 96, 96, 106, 114, 117, 117, 141, 143, 157, 180, 181, 192, 377, 379, 420, 420, 430, 502], "ζ = 1/2": [27, 32, 38, 54, 57, 73, 102, 102, 105, 115, 119, 121, 136, 139, 157, 179, 179, 192, 379, 381, 418, 419, 438, 494]}}, "density_of_states": {"bin_width_cm-1": 40, "percent_of_modes": [12, 16, 20, 10, 16, 0, 0, 0, 0, 9, 8, 2, 5, 1], "percent_imaginary": 0.9}, "mean_frequency_cm-1": null, "zero_point_energy_meV_per_atom": null, "vibrational_entropy_J_per_K_mol_atoms": null, "isochoric_heat_capacity_J_per_K_mol_atoms": null}, "ground_state": {"method": "r²SCAN", "program": "our DFT code", "energy_above_hull_meV_per_atom": 193, "magnetic_order": "antiferromagnetic"}, "notes_on_the_results": {"notes": ["It isn't settled whether any mode is imaginary. Although no mode is imaginary at the wavevectors that were calculated, the interpolation makes 0.9% of the modes between them imaginary, down to 34i cm⁻¹. Calculated directly at q = (0, 1/2, 0), where it gave 33i, the lowest mode is 24 cm⁻¹. At its other dips, calculated directly, the lowest mode is 10 cm⁻¹ at q = (1/2, 0, 0), 16 cm⁻¹ at q = (1/4, 1/4, −1/4), 21 cm⁻¹ at q = (2/5, 0, −2/5) and 29 cm⁻¹ at q = (0, 1/2, 1/2). The interpolation dips at q = (1/5, 1/5, 1/5) and q = (1/8, 1/8, 0) too, where there is no direct result.", "The optical frequencies at Γ are without the shift of the longitudinal modes, which takes none above the highest.", "The zone's boundary is listed only where a wave doubles the cell. The softest mode there has 100% of its kinetic energy on F. F moves furthest.", "The sums over the modes don't count as values, since they need every mode to be real, which is in doubt. With every imaginary mode, which is 0.9% of all, taken as a real one of the same size, the sums over the zone give a mean frequency of 184 cm⁻¹, a zero-point energy of 34.2 meV per atom, and at 298 K an entropy of 38.4 and a heat capacity of 22.7 J/(K·mol of atoms). The lowest gap in the spectrum runs from 122 to 131 cm⁻¹.", "The forces are those of its calculated antiferromagnetic order at 0 K.", "The dispersion's lines are in the reciprocal axes of the conventional cell, and run from Γ up to the wave that doubles the primitive cell. A point with * is interpolated, which is least sure for the lowest branches, and can make a real mode imaginary. At ζ = 0 the longitudinal modes have their shift for that direction. Here the interpolation may well make the lowest modes too soft.", "The remaining notes are on the crystal's structure and ground state.", "Where a spin is spread over several atoms, as here, the gap in r²SCAN was typically about half of HSE06's in our tests.", "By the formula's charges, its Sb has a partly filled s shell, so in the real crystal those ions may split into two valences, and have no moments. In our tests the lowest forms of BaBiO₃, SrBiO₃ and BiO₂ had two Bi sites and no moments."]}, "run_times": {"this_property": ["Our DFT code, r²SCAN single point, 113 runs (spin-polarised): from 23 s (16 atoms, 192 k-points) to 3.7 min (80 atoms, 40 k-points) on 16 vCPUs, summing to 2.4 h.", "Our DFT code, PBEsol single point (16 atoms, 24 k-points, spin-polarised): 15 s on 4 vCPUs (AMD EPYC).", "Our DFT code, PBEsol relaxation, 3 runs (16 atoms, spin-polarised): from 11 s (63 k-points, 2 steps) to 22 s (63 k-points, 14 steps) on 16 vCPUs, summing to 52 s.", "Our DFT code, PBEsol single point with band energies, 2 runs (16 atoms, 108 k-points, spin-polarised): 20 s (bands at 80 k-points) and 21 s (bands at 70 k-points) on 16 vCPUs (AMD EPYC).", "Our DFT code, PBEsol DFPT permittivity and Born charges with their ground state (16 atoms, 108 k-points, 600-point k-mesh for the field's response in a reduced basis, spin-polarised): 5.6 min on 16 vCPUs (AMD EPYC).", "phonopy, phonon spectrum and thermal properties from given force constants (8 atoms): 2 s on 4 vCPUs (AMD EPYC).", "phonopy, phonon density of states from given force constants (8 atoms): 1 s on 4 vCPUs (AMD EPYC).", "phonopy, phonon dispersion from given force constants (8 atoms): 2 s on 4 vCPUs (AMD EPYC).", "Together these used 41 vCPU-hours."]}}